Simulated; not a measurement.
{"formula": "PbS", "space_group": "Fm-3m", "property": "the elastic constants, and the bulk, shear and Young's moduli", "method": {"name": "small strains, starting from the crystal as relaxed in PBE+D3", "program": "our DFT code", "run_in": "PBE+D3", "as_run": ["Our DFT code strained the relaxed crystal, in PBE+D3."], "in_general": "The cell is strained slightly along each independent direction, its atoms are relaxed, and the elastic constants are read from the stresses, in the ground state's own method and magnetic order. The moduli are Hill's means for a dense polycrystal at 0 K. They say how a perfect crystal gives at first, and nothing of when it yields or breaks. Our DFT code, VASP or ABINIT gives the forces and stresses, and our own scripts fit the constants to them. Outside our DFT code they also relax the atoms, and they correct VASP's stress for its cutoff."}, "notes": ["Our DFT code strained the relaxed crystal, in PBE+D3."], "caution": "Some of these results are doubtful; see the notes after them.", "values": {"bulk_modulus_in_GPa": 58, "shear_modulus_in_GPa": 32, "Young's_modulus_in_GPa": 82}, "structure": {"cell": {"a": 5.933}, "sites": [["Pb", "4a", 0, 0, 0], ["S", "4b", 0.5, 0.5, 0.5]], "relaxed_in": "PBE+D3", "starting_structure": "a measured one from the Crystallography Open Database"}, "notes_on_the_results": {"notes": ["Elastic constants in GPa (atoms relaxed under strains of about 1%): C₁₁ = 145, C₁₂ = 14.2, C₄₄ = 19.3.", "A polycrystal, by Hill's mean: bulk modulus 57.7 GPa, shear modulus 32.3 GPa, Young's modulus 81.6 GPa, Poisson's ratio 0.26. The crystal is so anisotropic that the mean is only a rough guide, since Reuss's and Voigt's bounds put the shear modulus between 26.9 and 37.7 GPa."]}, "run_times": {"this_calculation": ["Our DFT code, PBE+D3 relaxation in a fixed cell for the elastic constants, 2 runs (2 atoms, 1,024 k-points, 1 step): 2 to 9 s each on 4 vCPUs."]}}